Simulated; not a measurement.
{"conductor": "Cu (fcc)", "boundary": "Σ11 (113)[1-10] symmetric tilt boundary", "disorientation_deg": 50.5, "guest": "O", "series": ["The resistance that guests add to the Σ11 (113)[1-10] symmetric tilt boundary of Cu (fcc)", "The resistance that O adds to conductors' grain boundaries"], "method": "Landauer transmission at zero bias between two semi-infinite perfect crystals, from plane-wave PAW DFT in our DFT code, in r²SCAN, PBEsol and LAK (the meta-GGA of Lebeda, Aschebrock and Kümmel), all on one structure. The junction's potential comes from a slab of 91 atoms, with about 15 Å or more of each crystal, k-points that span 38 Å or more, a Gaussian smearing of 0.1 eV and no search for lower electronic states. Each crystal's potential comes from a bulk run of its own. The plane waves fade out smoothly around 540 eV in r²SCAN, 510 eV in PBEsol and 570 eV in LAK. The conductance per area, G, is averaged over the electrons' energies at 300 K, with the atoms at rest, and is summed over 505 inequivalent k-points in r²SCAN, which the program refined. With G₁ and G₂ the perfect crystals' ballistic conductances, the specific resistance is 1/G − (1/G₁ + 1/G₂)/2, a formula that takes the arriving electrons' directions to be randomised. 1 fΩ m² is 10⁻¹⁵ Ω m². Those sizes and methods are of the cell with 4.72 guests per nm². The clean boundary has the same cutoffs, in its own repeat.", "structure_found_by": "The clean boundary is flat, ordered and at 0 K. 2,376 trials on interatomic potentials, ranked by the learned potential PET-MAD, proposed its forms. r²SCAN relaxed the best in a periodic bicrystal, whose boundaries are about 12 Å apart, and this is the lowest that ended soundly, or the simplest that ties with it. It was then set between two perfect crystals at r²SCAN's lattice, which were held at the offset of that bicrystal's grains, and r²SCAN relaxed the 18 Å between them again, in a slab with about 7 Å or more of each. At 1.18 guests per nm², a learned potential proposed the guest's sites, r²SCAN relaxed 6 of them, and the lowest sound one was taken. Each denser cell starts from that site in a smaller repeat, with no new search, so it needn't be the lowest form at its coverage, and whether it would form wasn't calculated. Every cell was relaxed as a bicrystal with guests at one of its two boundaries, whose grains could part and slide, and then between perfect crystals as the clean one was. The guests are an ordered array, and not a random one. The dilute guest had no moment over 0.1 μB, so no cell has spin.", "tests": "On 15 ordered grain boundaries in 11 conductors, 25 Å of each crystal in the slab changed the resistance by at most 0.5%. Relaxing a region about 10 Å thicker around each of those boundaries changed its resistance by at most 2%. As a second code, SIESTA with TBtrans repeated 200 of our smaller ordered boundaries in PBEsol, on the same structures and by the same formula. Of those, 95 had a guest, and 183 were drawn at random. It gave no result on 2 more. Our DFT code's whole resistance differed from SIESTA's by a median 1.3%, and by at most 20%. In seven null tests, in which the guest was the host's own atom in a shaken supercell, the resistance came within 1.5% of the clean boundary's, and our margin for a real change is twice that. Without the refined run, what the guests add in the main method moved by a median 0.2% of the clean boundary's resistance, and by at most 3%, in 51 cells of 19 cases. A null test at copper's coherent twin was then 3.6% off, so without that run the margin is 7% at a boundary that reflects under a tenth.", "lab_check": "We found no usable measurement of what a known amount of an impurity adds to a boundary's resistance. On elemental metals' clean boundaries this method missed its lab check, as in earlier studies, since real polycrystals resisted up to several times as much.", "the_dilute_site": {"about": "In r²SCAN, PBEsol and RPBE, on r²SCAN's structures, scaled to each method's lattice, at a fixed length and at 0 K. A negative energy favours the boundary over the guest's lowest site in the bulk. In 20 tests, twice the area moved such an energy by about 0.04 eV on average (3 to 6% of the mean size), and by 0.2 eV at most. The lab check above isn't of these energies.", "sort": "an added atom", "distance_from_the_boundary's_plane_A": 0.0, "segregation_energy_eV": {"r²SCAN": -0.69, "PBEsol": -0.74, "RPBE": -0.58}}, "by_coverage": [{"guests_per_nm2": 1.18, "guests'_spacing_along_their_rows_and_between_those_A": [9.8, 8.7], "doubts": ["Some of these results are doubtful; see the notes after them."], "results": {"r²SCAN": {"specific_resistance_fOhm_m2": 0.174, "conductance_per_fOhm_m2": 0.9471, "perfect_crystal's_ballistic_conductance_per_fOhm_m2": 1.13, "percent_of_channels_reflected": 16.5, "program's_estimate_of_the_k_sum's_error_in_the_conductance_percent": 0.3}, "PBEsol": {"specific_resistance_fOhm_m2": 0.174, "conductance_per_fOhm_m2": 0.9493, "perfect_crystal's_ballistic_conductance_per_fOhm_m2": 1.14, "percent_of_channels_reflected": 16.5, "program's_estimate_of_the_k_sum's_error_in_the_conductance_percent": 0.3}, "LAK": {"specific_resistance_fOhm_m2": 0.175, "conductance_per_fOhm_m2": 0.9441, "perfect_crystal's_ballistic_conductance_per_fOhm_m2": 1.13, "percent_of_channels_reflected": 16.6, "program's_estimate_of_the_k_sum's_error_in_the_conductance_percent": 0.3}}, "clean_boundary's_specific_resistance_fOhm_m2": {"r²SCAN": 0.065, "PBEsol": 0.0651, "LAK": 0.067}, "added_resistance_fOhm_m2": {"r²SCAN": 0.109, "PBEsol": 0.109, "LAK": 0.108}, "added_as_percent_of_the_clean": {"r²SCAN": 167, "PBEsol": 167, "LAK": 162}, "agreement": "All 3 methods with a value have it raise the resistance, by 162% to 167%.", "in_r²SCAN": {"guest's_neighbours_within_1.25_times_its_shortest_bonds_A": {"Cu": [2.04, 2.04, 2.05, 2.05, 2.05, 2.05, 2.54, 2.54]}, "widening_over_the_clean_boundary_A": 0.05, "grains'_slide_from_the_start_A": 0.0, "largest_change_in_a_distance_under_3.5_A_from_the_start_A": 0.01, "guest's_Bader_charge_e": -1.14}, "notes_on_the_results": {"doubts": ["In r²SCAN and PBEsol and LAK this cell or the clean one lacks the second, refined self-consistent run, so their difference is less sure."]}}, {"guests_per_nm2": 3.14, "guests'_spacing_along_their_rows_and_between_those_A": [5.7, 5.6], "doubts": ["Some of these results are doubtful; see the notes after them."], "results": {"r²SCAN": {"specific_resistance_fOhm_m2": 0.363, "conductance_per_fOhm_m2": 0.8025, "perfect_crystal's_ballistic_conductance_per_fOhm_m2": 1.13, "percent_of_channels_reflected": 29.2, "program's_estimate_of_the_k_sum's_error_in_the_conductance_percent": 0.3}, "PBEsol": {"specific_resistance_fOhm_m2": 0.357, "conductance_per_fOhm_m2": 0.8084, "perfect_crystal's_ballistic_conductance_per_fOhm_m2": 1.14, "percent_of_channels_reflected": 28.8, "program's_estimate_of_the_k_sum's_error_in_the_conductance_percent": 0.2}, "LAK": {"specific_resistance_fOhm_m2": 0.364, "conductance_per_fOhm_m2": 0.8009, "perfect_crystal's_ballistic_conductance_per_fOhm_m2": 1.13, "percent_of_channels_reflected": 29.2, "program's_estimate_of_the_k_sum's_error_in_the_conductance_percent": 0.2}}, "clean_boundary's_specific_resistance_fOhm_m2": {"r²SCAN": 0.065, "PBEsol": 0.0651, "LAK": 0.067}, "added_resistance_fOhm_m2": {"r²SCAN": 0.298, "PBEsol": 0.292, "LAK": 0.297}, "added_as_percent_of_the_clean": {"r²SCAN": 459, "PBEsol": 448, "LAK": 443}, "agreement": "All 3 methods with a value have it raise the resistance, by 443% to 459%.", "in_r²SCAN": {"guest's_neighbours_within_1.25_times_its_shortest_bonds_A": {"Cu": [2.03, 2.03, 2.04, 2.04, 2.04, 2.04]}, "widening_over_the_clean_boundary_A": 0.14, "grains'_slide_from_the_start_A": 0.0, "largest_change_in_a_distance_under_3.5_A_from_the_start_A": 0.22, "guest's_Bader_charge_e": -1.15}, "notes_on_the_results": {"doubts": ["In r²SCAN and PBEsol and LAK this cell or the clean one lacks the second, refined self-consistent run, so their difference is less sure."]}}, {"guests_per_nm2": 4.72, "guests'_spacing_along_their_rows_and_between_those_A": [4.4, 4.8], "doubts": ["Some of these results are doubtful; see the notes after them."], "results": {"r²SCAN": {"specific_resistance_fOhm_m2": 0.686, "conductance_per_fOhm_m2": 0.6378, "perfect_crystal's_ballistic_conductance_per_fOhm_m2": 1.13, "percent_of_channels_reflected": 43.7, "program's_estimate_of_the_k_sum's_error_in_the_conductance_percent": 0.3}, "PBEsol": {"specific_resistance_fOhm_m2": 0.661, "conductance_per_fOhm_m2": 0.6488, "perfect_crystal's_ballistic_conductance_per_fOhm_m2": 1.14, "percent_of_channels_reflected": 42.9, "program's_estimate_of_the_k_sum's_error_in_the_conductance_percent": 0.3}, "LAK": {"specific_resistance_fOhm_m2": 0.693, "conductance_per_fOhm_m2": 0.6344, "perfect_crystal's_ballistic_conductance_per_fOhm_m2": 1.13, "percent_of_channels_reflected": 43.9, "program's_estimate_of_the_k_sum's_error_in_the_conductance_percent": 0.3}}, "clean_boundary's_specific_resistance_fOhm_m2": {"r²SCAN": 0.065, "PBEsol": 0.0651, "LAK": 0.067}, "added_resistance_fOhm_m2": {"r²SCAN": 0.621, "PBEsol": 0.596, "LAK": 0.626}, "added_as_percent_of_the_clean": {"r²SCAN": 955, "PBEsol": 916, "LAK": 934}, "agreement": "All 3 methods with a value have it raise the resistance, by 916% to 955%.", "in_r²SCAN": {"guest's_neighbours_within_1.25_times_its_shortest_bonds_A": {"Cu": [1.97, 2.0, 2.02, 2.02, 2.11, 2.11]}, "widening_over_the_clean_boundary_A": 0.24, "grains'_slide_from_the_start_A": 0.0, "largest_change_in_a_distance_under_3.5_A_from_the_start_A": 0.31, "guest's_Bader_charge_e": -1.13}, "notes_on_the_results": {"doubts": ["In r²SCAN and PBEsol and LAK this cell or the clean one lacks the second, refined self-consistent run, so their difference is less sure."]}}], "the_boundary": {"about": "In r²SCAN, for the clean boundary in the periodic bicrystal. A bond joins atoms within 3.05 Å. An atom is disturbed if its neighbours lie, as a root mean square, over a tenth of the shortest bond from their places in either grain.", "lattice_constants_A": [3.576, 3.576, 3.576], "energy_J_m2": 0.348, "excess_volume_A3_per_A2": 0.14, "repeat's_area_A2": 10.6, "the_boundary's_plane_is": "a mirror", "disturbed_atoms_per_nm2": 28.3, "net_bonds_missing_per_nm2": 9.4, "shortest_distances_A": {"bicrystal": {"Cu–Cu": 2.39}, "bulk": {"Cu–Cu": 2.53}}}, "structure_at_4.72_guests_per_nm2": {"guest's_place_among_the_atoms_between_counted_from_0": 16, "repeat_in_the_plane_A": [[5.0567, 0.0, 0.0], [-1.2642, 4.1928, 0.0]], "lower_crystal": {"fills_the_heights_below_A": 2.766, "vectors_A": [[-2.5284, 0.0, 0.0], [1.2642, -4.1928, 0.0], [1.2642, -1.9058, 1.0781]], "atoms_A": [["Cu", 1.899, 0.957, 5.462]]}, "atoms_between_A": [["Cu", 0.635, 0.577, 3.3], ["Cu", 3.163, 0.577, 3.298], ["Cu", 0.636, 2.865, 4.378], ["Cu", 3.163, 2.865, 4.382], ["Cu", 1.901, 0.957, 5.453], ["Cu", 4.427, 0.958, 5.451], ["Cu", -0.626, 3.243, 6.528], ["Cu", 1.898, 3.245, 6.534], ["Cu", 0.641, 1.341, 7.611], ["Cu", 3.16, 1.341, 7.614], ["Cu", 3.163, 3.631, 8.678], ["Cu", 0.639, 3.627, 8.691], ["Cu", 4.422, 1.729, 9.741], ["Cu", 1.904, 1.716, 9.813], ["Cu", -0.591, 3.944, 10.803], ["Cu", 1.873, 3.945, 10.827], ["O", 4.517, 0.666, 12.14], ["Cu", 3.085, 2.065, 12.138], ["Cu", 0.694, 2.203, 12.138], ["Cu", 1.873, 3.943, 13.45], ["Cu", -0.59, 3.943, 13.473], ["Cu", 1.905, 1.715, 14.463], ["Cu", 4.423, 1.727, 14.536], ["Cu", 0.639, 3.625, 15.586], ["Cu", 3.164, 3.629, 15.599], ["Cu", 3.161, 1.34, 16.663], ["Cu", 0.642, 1.339, 16.666], ["Cu", 1.898, 3.243, 17.743], ["Cu", -0.626, 3.242, 17.749], ["Cu", 4.428, 0.956, 18.825], ["Cu", 1.901, 0.956, 18.823], ["Cu", 3.163, 2.863, 19.895], ["Cu", 0.637, 2.863, 19.899], ["Cu", 3.164, 0.575, 20.979], ["Cu", 0.636, 0.575, 20.977]], "upper_crystal": {"fills_the_heights_above_A": 21.511, "vectors_A": [[2.5284, 0.0, 0.0], [-1.2642, 4.1928, 0.0], [-1.2642, 1.9058, 1.0781]], "atoms_A": [["Cu", 4.427, 3.242, 17.737]]}}, "run_times": ["r²SCAN relaxation between two leads, in our DFT code (29 atoms): 22 s on 16 vCPUs (AMD EPYC).", "r²SCAN relaxation of a bicrystal and its third vector, in our DFT code, 2 runs (176 to 177 atoms): 9 to 14 s each on one H200.", "r²SCAN relaxation between two leads, in our DFT code, 3 runs (59 to 233 atoms): 16 to 25 s each on one H200.", "r²SCAN transmission in our DFT code (361 atoms): 500 s on one H200.", "PBEsol transmission in our DFT code (361 atoms): 528 s on one H100.", "LAK transmission in our DFT code (361 atoms): 603 s on one H100.", "r²SCAN transmission in our DFT code (45 atoms): 494 s on 16 vCPUs (AMD EPYC).", "PBEsol transmission in our DFT code (45 atoms): 546 s on 16 vCPUs (AMD EPYC).", "LAK transmission in our DFT code (45 atoms): 633 s on 16 vCPUs (AMD EPYC).", "r²SCAN relaxation of a bicrystal and its third vector, in our DFT code, 4 runs (44 to 67 atoms): 34 to 114 s each on 16 vCPUs (AMD EPYC, Intel Xeon).", "r²SCAN transmission in our DFT code, 2 runs (91 to 136 atoms): 394 to 579 s each on 32 vCPUs (AMD EPYC).", "PBEsol transmission in our DFT code, 2 runs (91 to 136 atoms): 796 to 849 s each on 32 vCPUs (Intel Xeon).", "LAK transmission in our DFT code, 2 runs (91 to 136 atoms): 690 to 1,106 s each on 32 vCPUs (AMD EPYC, Intel Xeon)."]}